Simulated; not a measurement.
{"formula": "KSrTaSe4", "space_group": "P2_1/m", "property": "relaxed structure and formation energy", "method": {"name": "r²SCAN+rVV10", "program": "dft"}, "notes": ["A learned potential took the relaxation's first steps, and DFT finished it. No distortion of lower symmetry was looked for, except any that an order of spins or orbitals brings, so the crystal may be unstable against one.", "The values with spin–orbit coupling rest on a further run, with no atom moved. All the others leave it out.", "The hull is built from a list of measured and predicted phases of these elements, in the same method. Most of those were relaxed by a learned potential and then loosely by DFT, which in a few left the potential's cell as it was.", "In our tests the cohesive energies of 22 transition metals missed by 0.4 eV per atom on average, and a compound carries its elements' errors in proportion.", "A label such as Se1 counts that element's sites, in the structure's order.", "Our list of phases has no other structure of this formula, so none was compared.", "The gap in r²SCAN+rVV10 is typically 20 to 30% too narrow, by our tests."], "structure": {"cell": {"a": 7.147, "b": 7.132, "c": 8.957, "beta": 107.76}, "sites": [["K", "2e", 0.2288, 0.25, 0.4326], ["Sr", "2e", 0.271, 0.25, 0.9487], ["Ta", "2e", 0.7132, 0.25, 0.8068], ["Se", "2e", 0.9033, 0.25, 0.077], ["Se", "2e", 0.9153, 0.25, 0.6382], ["Se", "4f", 0.4917, 0.5106, 0.757]], "relaxed_in": "r²SCAN+rVV10", "before_relaxation": {"source": "a calculated one from the Alexandria database", "space_group": "P2_1/m", "cell": {"a": 7.245, "b": 7.276, "c": 9.233, "beta": 107.24}, "sites": [["K", "2e", 0.2316, 0.25, 0.4335], ["Sr", "2e", 0.2726, 0.25, 0.9501], ["Ta", "2e", 0.7178, 0.25, 0.8127], ["Se", "2e", 0.9058, 0.25, 0.0751], ["Se", "2e", 0.9208, 0.25, 0.6482], ["Se", "4f", 0.4982, 0.5088, 0.7647]]}}, "values": {"formation_energy_eV_per_atom": -1.471, "energy_above_hull_meV_per_atom": 0, "cohesive_energy_eV_per_atom": 4.62, "band_gap_eV": 2.22, "gap_is_direct": false, "least_direct_gap_eV": 2.23, "density_g_per_cm3": 4.76, "volume_Å3_per_atom": 31.06, "magnetic_order": "none", "formation_energy_with_spin_orbit_eV_per_atom": -1.47, "band_gap_with_spin_orbit_eV": 2.21, "least_direct_gap_with_spin_orbit_eV": 2.23, "dimensions_of_bonding": 3, "is_polar": false, "nearest_neighbours_Å": {"Ta–Se": 2.39, "Sr–Se": 3.14, "K–Se": 3.31}, "neighbours": {"K": "8 Se at 3.31 to 3.71 Å", "Sr": "8 Se (6 at 3.14 to 3.25 and 2 at 3.76 Å) and 2 Ta at 3.75 and 3.80 Å [1 more Se at 4.31 Å]", "Ta": "4 Se at 2.39 Å [TaSe₄ tetrahedron, angles 102 to 112°]", "Se1": "1 Ta at 2.39 Å, 3 Sr (1 at 3.17 and 2 at 3.76 Å) and 1 K at 3.32 Å", "Se2": "1 Ta at 2.39 Å, 1 Sr at 3.14 Å and 3 K (1 at 3.31 and 2 at 3.71 Å)", "Se3": "1 Ta at 2.39 Å, 2 Sr at 3.16 and 3.25 Å and 2 K at 3.44 and 3.48 Å"}, "lowest_mixture_of_other_formulas": [{"formula": "KTaSe3", "space_group": "Pnma", "share_of_atoms": 0.714, "formation_energy_eV_per_atom": -1.098, "structure_is_from": "our own calculations"}, {"formula": "SrSe", "space_group": "Fm-3m", "share_of_atoms": 0.286, "formation_energy_eV_per_atom": -2.388, "structure_is_from": "the Materials Project"}], "energy_above_that_mixture_meV_per_atom": -4}, "notes_on_the_results": {"notes": ["Through its 8 Se, Sr shares edges with 4 Sr and 4 Ta, and corners with 2 Sr. Through its 4 Se, Ta shares edges with 4 Sr. That count leaves out K.", "The formation energy is relative to bcc K, fcc Sr (ferromagnetic in r²SCAN+rVV10, unlike the real metal; the moments lower that metal by about 8 meV per Sr atom), bcc Ta and trigonal Se.", "The relaxed crystal is itself among the listed phases, one from Alexandria.", "No moments survive from a start with parallel spins.", "The band gap is indirect, from a point near k = (0.37, 0, 0.3) to Γ. The least direct gap lies at Γ. Here k is in the reciprocal axes of the conventional cell."], "on_the_method": {"known_error": "On compounds with a large volume per atom in our tests, it missed measured formation enthalpies by 0.06 eV per atom and volumes by 1.7% on average. Its competing phases and elements may have used any of our builds. Put on one zero, their energies agreed within 0.13 meV per atom in nine of ten, but about one magnetic run in fifty ended in another state."}}, "run_times": {"relaxation_and_ground_state": ["The learned potential PET-MAD, first guess at the structure, which DFT may not use (14 atoms): 17 s on 4 vCPUs (AMD EPYC).", "r²SCAN+rVV10 single point, 2 runs (14 atoms): 13 s (18 k-points) and 31 s (24 k-points, spin-polarised) on 4 vCPUs (Intel Xeon).", "r²SCAN+rVV10 single point (14 atoms, 96 k-points): 14 s on 16 vCPUs (AMD EPYC).", "r²SCAN+rVV10 relaxation (14 atoms, 24 k-points, 7 steps): 7 s on 16 vCPUs (AMD EPYC).", "r²SCAN+rVV10 single point with band energies, 2 runs (14 atoms, 24 k-points): 21 s (bands at 25 k-points) and 25 s (bands at 74 k-points) on 16 vCPUs (Intel Xeon).", "r²SCAN+rVV10 single point with band energies (14 atoms, 24 k-points, bands at 10 k-points): 23 s on 4 vCPUs (Intel Xeon).", "r²SCAN+rVV10+SOC single point with band energies (14 atoms, 18 k-points, bands at 13 k-points): 9 s on 16 vCPUs (AMD EPYC).", "Together these used 26 vCPU-minutes."]}}